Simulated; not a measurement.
{"formula": "Sc5Rh3", "space_group": "Cmmm", "property": "orbital make-up of the electronic states", "method": {"name": "r²SCAN, with Löwdin's projections of the states", "program": "our DFT code", "known_error": "In our tests on 61 crystals, our DFT code and VASP agreed within 0.05 eV on a centre and 1 point on a share nine times in ten, but another choice of orbitals often changes a share by 10 to 60% of itself, and typically moves a centre by 0.1 eV, or by 0.3 for an early metal's d and 0.7 for a metal's p."}, "notes": ["Our DFT code projects the states on free atoms' orbitals, made orthogonal by Löwdin's method, and our own script averages over energy, so counts and shares are approximate.", "A shell's centre is the mean energy of the middle 80% of its filled states, over all its element's atoms, and its marks are the means around their 10% and 90% points. Its count includes its share of the bonds, so a formally empty shell has one too.", "Energies are from the Fermi level, and states are counted down to −12 eV, or −17 for Sc 3d. A shell may have gaps between its marks, so its centre is a mean and needn't be a level. Weight in a distant band can pull a mark far out, and the centre too.", "Densities of states are of both spins, and are converged to about 5%, except beside narrow peaks and in dips. Those at the Fermi level are averaged over about 0.1 eV, so beside a steep edge they take in its tail.", "The rest of the states lies in shells that aren't named, such as most elements' outer s, or in no orbital, as between the atoms. Most metals' empty p shells aren't projected on, so their neighbours' counts and shares take in part of that weight.", "The d shell of Sc is wide enough to take in part of the neighbours' states, so its weight in the filled states and at the Fermi level can be too high."], "caution": "The crystal's structure or ground state is in some doubt; see the notes after the results.", "structure": {"cell": {"a": 6.826, "b": 9.342, "c": 4.527}, "sites": [["Sc", "2a", 0, 0, 0], ["Sc", "4e", 0.25, 0.25, 0], ["Sc", "4h", 0.2773, 0, 0.5], ["Rh", "2b", 0.5, 0, 0], ["Rh", "4j", 0, 0.2286, 0.5]], "relaxed_in": "r²SCAN", "starting_structure": "a calculated one from the Alexandria database"}, "values": {"filled_shells": {"Sc 3d": {"electrons_per_atom": 1.8, "centre_eV": -2.07, "lower_mark_eV": -3.7, "upper_mark_eV": -0.4}, "Rh 4d": {"electrons_per_atom": 8.4, "centre_eV": -2.75, "lower_mark_eV": -3.7, "upper_mark_eV": -1.7}}, "states_at_the_fermi_level_per_eV_per_atom": 0.34, "mean_states_per_eV_per_atom_in_ranges_from_the_fermi_level": {"−1.5 to 0 eV": 0.54, "−0.3 to 0 eV": 0.46, "0 to 0.3 eV": 0.65, "0 to 1.5 eV": 1.15}, "shares_at_the_fermi_level_percent": {"Sc 3d": 57, "Rh 4d": 20, "the rest": 23}, "states_at_the_fermi_level_per_eV_per_atom_of_its_element": {"Sc 3d": 0.32, "Rh 4d": 0.18}}, "ground_state": {"method": "r²SCAN", "program": "our DFT code", "energy_above_hull_meV_per_atom": 103, "magnetic_order": "none"}, "notes_on_the_results": {"notes": ["Within 1.5 eV of the Fermi level the density of states, per eV and atom and averaged over about 0.1 eV, is highest (1.45) at +0.40 eV. Within 1.5 eV of the Fermi level it is lowest (0.34) at the Fermi level.", "The remaining notes are on the crystal's structure and ground state.", "Another structure of this formula, one built by analogy with a form of Lu₅Rh₃, in space group P6_3/mcm, lies 60 meV per atom below the crystal."]}, "run_times": {"this_property": ["Our DFT code, r²SCAN single point with density of states (8 atoms, 392 k-points, 2,160-point k-mesh for the density of states): 52 s on 16 vCPUs (Intel Xeon)."]}}